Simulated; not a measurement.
{"material": "amorphous Al₀.₉Sm₀.₁O₁.₅ on GaN", "family": "amorphous insulators on GaN and silicon carbide", "design": {"channel": "GaN", "host": "Al", "guest": "Sm", "share": 0.1, "nitrogen": 0}, "what": "one periodic stack of amorphous Al₀.₉Sm₀.₁O₁.₅ and GaN(0001), with two interfaces", "formula": "Al45Ga120Sm5H18N120O84", "method": "Quenched from the melt with the learned potential PET-MAD, and partly relaxed in r²SCAN (our DFT code) with the channel's inner planes held. The barriers use this stack's line-up, HSE06 edges for the channel, and dielectric-dependent PBE0 edges for the vibrating glass. The channel is two mirrored halves, whose backs are capped with hydrogen and face each other across a gap.", "check_against_measurements": {"summary": "Barriers for holes were compared with 18 photoemission values from three groups, mostly of simple oxides on GaN. A change of insulator within one group's values was 0.63 eV off, against 1.03 eV for predicting no change, but among the metal oxides alone it was hardly better than predicting no change. Barriers for electrons failed the same check (1.6 eV off, no better than no change), and oxynitrides, the interface's own dipole and the other properties are unchecked.", "properties": {"barrier for holes": {"bar": "missed, with an error in a change of 0.63 eV, where 0.5 was allowed and predicting no change gives 1.03", "least_change_taken_as_resolved": "0.65 eV"}}, "failed": {"barrier for electrons": "an error in a change of 1.63 eV, against a bar of 0.50 and 1.60 for predicting no change"}}, "known_limit": "Against 12 measured cases on GaN and SiC, ten of this method's conduction edges were within about 0.8 eV, as often high as low. MgO's was about 3 eV too low, and that of an oxide of Al and Ti 1.5 eV too high. So a change in the barrier for electrons between insulators was no better than predicting none. Where our DFT code holds a lanthanide's 4f shell in the core, it uses pslibrary's PAW files with an added f projector. That projector was set by agreement with VASP, so a repeat in VASP isn't wholly independent.", "caveats": ["The learned potential treated Sm as Y. DFT has Sm with its 4f shell in the core, so the edges leave out any 4f levels.", "By our own rule, a cell is partly crystallised if its cations' strongest Bragg peak is over half a perfect crystal's. Glassy ones have 0.15 to 0.4 of it, and some lie between.", "The hybrid's gaps of these glasses can miss those of real films by about 2 eV either way. Silica's is 9.9 eV against a measured 8.9 (Afanas'ev and Stesmans, 2000), and MgO's barriers on GaN are 2.3 eV for holes and 0.1 for electrons, against a measured 1.2 and 2.8 (Supardan and colleagues, 2019)."], "against_photoemission": "This very pair wasn't compared. In the check's Al₂O₃ on GaN, the insulator's conduction edge over the channel's valence edge is 0.13 eV above the median of 3 series of measurements (whose values span 0.8 eV), and the barrier for holes is within 0.1 eV of the median of 2 series of measurements (whose values span 0.8 eV). This design may miss by another amount.", "quench_ps": 13.8, "partly_crystallised": false, "strongest_bragg_peak_of_the_cations": 0.257, "barriers_ev": {"electrons": 1.933, "holes": 2.006}, "r2scan_gap_at_one_k_point_ev": 2.303, "largest_force_left_ev_angstrom": 0.084, "structure_from_learned_potential": {"lattice_angstrom": [[9.567, 5.524, 0.0], [-9.567, 5.524, 0.0], [0.0, 0.0, 46.107]], "sites_fractional": [["Ga", 0.0087, 0.5031, 0.6068], ["Ga", 0.17, 0.8315, 0.6082], ["Ga", 0.0056, 0.9971, 0.6061], ["Ga", 0.1683, 0.3321, 0.6067], ["Ga", 0.3419, 0.668, 0.6089], ["Ga", 0.34, 0.1709, 0.6071], ["Ga", 0.5049, 0.4958, 0.6096], ["Ga", 0.6733, 0.8393, 0.6097], ["Ga", 0.5077, 0.0, 0.61], ["Ga", 0.6672, 0.33, 0.6101], ["Ga", 0.8339, 0.6656, 0.6101], ["Ga", 0.8407, 0.17, 0.6074], ["N", 0.1756, 0.6702, 0.594], ["N", 0.3384, 0.0001, 0.5964], ["N", 0.1705, 0.1659, 0.5933], ["N", 0.3381, 0.4991, 0.5955], ["N", 0.5057, 0.8345, 0.5946], ["N", 0.5065, 0.3341, 0.5937], ["N", 0.6685, 0.6686, 0.5958], ["N", 0.84, 0.0018, 0.5947], ["N", 0.6717, 0.1672, 0.5948], ["N", 0.836, 0.4985, 0.5963], ["N", 0.0034, 0.8292, 0.594], ["N", 0.0035, 0.3347, 0.5932], ["Ga", 0.1683, 0.6674, 0.5519], ["Ga", 0.3343, 0.9998, 0.5529], ["Ga", 0.1672, 0.1666, 0.5515], ["Ga", 0.3345, 0.5003, 0.5526], ["Ga", 0.5009, 0.8337, 0.5525], ["Ga", 0.5013, 0.3341, 0.552], ["Ga", 0.6669, 0.6672, 0.5531], ["Ga", 0.8336, 0.9998, 0.5521], ["Ga", 0.6669, 0.167, 0.5526], ["Ga", 0.833, 0.4996, 0.553], ["Ga", 0.0001, 0.832, 0.552], ["Ga", 0.0001, 0.3332, 0.5514], ["N", 0.0, 0.5, 0.5383], ["N", 0.1667, 0.8333, 0.5383], ["N", 0.0, 0.0, 0.5383], ["N", 0.1667, 0.3333, 0.5383], ["N", 0.3333, 0.6667, 0.5383], ["N", 0.3333, 0.1667, 0.5383], ["N", 0.5, 0.5, 0.5383], ["N", 0.6667, 0.8333, 0.5383], ["N", 0.5, 0.0, 0.5383], ["N", 0.6667, 0.3333, 0.5383], ["N", 0.8333, 0.6667, 0.5383], ["N", 0.8333, 0.1667, 0.5383], ["Ga", 0.0, 0.5, 0.4959], ["Ga", 0.1667, 0.8333, 0.4959], ["Ga", 0.0, 0.0, 0.4959], ["Ga", 0.1667, 0.3333, 0.4959], ["Ga", 0.3333, 0.6667, 0.4959], ["Ga", 0.3333, 0.1667, 0.4959], ["Ga", 0.5, 0.5, 0.4959], ["Ga", 0.6667, 0.8333, 0.4959], ["Ga", 0.5, 0.0, 0.4959], ["Ga", 0.6667, 0.3333, 0.4959], ["Ga", 0.8333, 0.6667, 0.4959], ["Ga", 0.8333, 0.1667, 0.4959], ["N", 0.1667, 0.6667, 0.482], ["N", 0.3333, 1.0, 0.482], ["N", 0.1667, 0.1667, 0.482], ["N", 0.3333, 0.5, 0.482], ["N", 0.5, 0.8333, 0.482], ["N", 0.5, 0.3333, 0.482], ["N", 0.6667, 0.6667, 0.482], ["N", 0.8333, 1.0, 0.482], ["N", 0.6667, 0.1667, 0.482], ["N", 0.8333, 0.5, 0.482], ["N", 0.0, 0.8333, 0.482], ["N", 1.0, 0.3333, 0.482], ["Ga", 0.1667, 0.6667, 0.4395], ["Ga", 0.3333, 1.0, 0.4395], ["Ga", 0.1667, 0.1667, 0.4395], ["Ga", 0.3333, 0.5, 0.4395], ["Ga", 0.5, 0.8333, 0.4395], ["Ga", 0.5, 0.3333, 0.4395], ["Ga", 0.6667, 0.6667, 0.4395], ["Ga", 0.8333, 1.0, 0.4395], ["Ga", 0.6667, 0.1667, 0.4395], ["Ga", 0.8333, 0.5, 0.4395], ["Ga", 0.0, 0.8333, 0.4395], ["Ga", 1.0, 0.3333, 0.4395], ["N", 0.0, 0.5, 0.4257], ["N", 0.1667, 0.8333, 0.4257], ["N", 0.0, 0.0, 0.4257], ["N", 0.1667, 0.3333, 0.4257], ["N", 0.3333, 0.6667, 0.4257], ["N", 0.3333, 0.1667, 0.4257], ["N", 0.5, 0.5, 0.4257], ["N", 0.6667, 0.8333, 0.4257], ["N", 0.5, 0.0, 0.4257], ["N", 0.6667, 0.3333, 0.4257], ["N", 0.8333, 0.6667, 0.4257], ["N", 0.8333, 0.1667, 0.4257], ["Ga", 0.0, 0.5, 0.3832], ["Ga", 0.1667, 0.8333, 0.3832], ["Ga", 0.0, 0.0, 0.3832], ["Ga", 0.1667, 0.3333, 0.3832], ["Ga", 0.3333, 0.6667, 0.3832], ["Ga", 0.3333, 0.1667, 0.3832], ["Ga", 0.5, 0.5, 0.3832], ["Ga", 0.6667, 0.8333, 0.3832], ["Ga", 0.5, 0.0, 0.3832], ["Ga", 0.6667, 0.3333, 0.3832], ["Ga", 0.8333, 0.6667, 0.3832], ["Ga", 0.8333, 0.1667, 0.3832], ["N", 0.1667, 0.6667, 0.3693], ["N", 0.3333, 1.0, 0.3693], ["N", 0.1667, 0.1667, 0.3693], ["N", 0.3333, 0.5, 0.3693], ["N", 0.5, 0.8333, 0.3693], ["N", 0.5, 0.3333, 0.3693], ["N", 0.6667, 0.6667, 0.3693], ["N", 0.8333, 1.0, 0.3693], ["N", 0.6667, 0.1667, 0.3693], ["N", 0.8333, 0.5, 0.3693], ["N", 0.0, 0.8333, 0.3693], ["N", 1.0, 0.3333, 0.3693], ["H", 0.3333, 1.0, 0.3472], ["H", 0.1667, 0.1667, 0.3472], ["H", 0.3333, 0.5, 0.3472], ["H", 0.5, 0.8333, 0.3472], ["H", 0.6667, 0.6667, 0.3472], ["H", 0.6667, 0.1667, 0.3472], ["H", 0.8333, 0.5, 0.3472], ["H", 0.0, 0.8333, 0.3472], ["H", 1.0, 0.3333, 0.3472], ["Ga", 0.0056, 0.5021, 1.0], ["Ga", 0.1724, 0.8428, 0.9998], ["Ga", 0.0023, 0.0078, 0.0002], ["Ga", 0.1745, 0.3432, 0.9993], ["Ga", 0.3374, 0.6749, 0.002], ["Ga", 0.3393, 0.1723, 0.001], ["Ga", 0.505, 0.5107, 0.9982], ["Ga", 0.67, 0.8368, 0.0018], ["Ga", 0.5036, 0.0052, 0.0014], ["Ga", 0.6685, 0.3408, 0.0017], ["Ga", 0.8433, 0.676, 0.9989], ["Ga", 0.8364, 0.1734, 0.9997], ["N", 0.1672, 0.6714, 0.0136], ["N", 0.3375, 0.0052, 0.0155], ["N", 0.1704, 0.1743, 0.0131], ["N", 0.3394, 0.508, 0.0142], ["N", 0.5053, 0.8389, 0.015], ["N", 0.5032, 0.3441, 0.0139], ["N", 0.6744, 0.6706, 0.0133], ["N", 0.8356, 0.0057, 0.0145], ["N", 0.6703, 0.1736, 0.014], ["N", 0.8406, 0.5073, 0.0134], ["N", 0.0051, 0.8416, 0.0134], ["N", 0.0052, 0.3374, 0.0137], ["Ga", 0.1663, 0.6672, 0.0563], ["Ga", 0.3336, 0.0004, 0.0569], ["Ga", 0.1671, 0.1678, 0.0559], ["Ga", 0.3344, 0.5005, 0.0563], ["Ga", 0.5008, 0.8341, 0.057], ["Ga", 0.5002, 0.3351, 0.0562], ["Ga", 0.6675, 0.6663, 0.056], ["Ga", 0.834, 0.001, 0.0565], ["Ga", 0.6674, 0.1673, 0.0564], ["Ga", 0.8348, 0.5014, 0.0561], ["Ga", 0.0006, 0.8343, 0.056], ["Ga", 0.0008, 0.3337, 0.0561], ["N", 0.0, 0.5, 0.0702], ["N", 0.1667, 0.8333, 0.0702], ["N", 0.0, 0.0, 0.0702], ["N", 0.1667, 0.3333, 0.0702], ["N", 0.3333, 0.6667, 0.0702], ["N", 0.3333, 0.1667, 0.0702], ["N", 0.5, 0.5, 0.0702], ["N", 0.6667, 0.8333, 0.0702], ["N", 0.5, 0.0, 0.0702], ["N", 0.6667, 0.3333, 0.0702], ["N", 0.8333, 0.6667, 0.0702], ["N", 0.8333, 0.1667, 0.0702], ["Ga", 0.0, 0.5, 0.1127], ["Ga", 0.1667, 0.8333, 0.1127], ["Ga", 0.0, 0.0, 0.1127], ["Ga", 0.1667, 0.3333, 0.1127], ["Ga", 0.3333, 0.6667, 0.1127], ["Ga", 0.3333, 0.1667, 0.1127], ["Ga", 0.5, 0.5, 0.1127], ["Ga", 0.6667, 0.8333, 0.1127], ["Ga", 0.5, 0.0, 0.1127], ["Ga", 0.6667, 0.3333, 0.1127], ["Ga", 0.8333, 0.6667, 0.1127], ["Ga", 0.8333, 0.1667, 0.1127], ["N", 0.1667, 0.6667, 0.1265], ["N", 0.3333, 1.0, 0.1265], ["N", 0.1667, 0.1667, 0.1265], ["N", 0.3333, 0.5, 0.1265], ["N", 0.5, 0.8333, 0.1265], ["N", 0.5, 0.3333, 0.1265], ["N", 0.6667, 0.6667, 0.1265], ["N", 0.8333, 1.0, 0.1265], ["N", 0.6667, 0.1667, 0.1265], ["N", 0.8333, 0.5, 0.1265], ["N", 0.0, 0.8333, 0.1265], ["N", 1.0, 0.3333, 0.1265], ["Ga", 0.1667, 0.6667, 0.169], ["Ga", 0.3333, 1.0, 0.169], ["Ga", 0.1667, 0.1667, 0.169], ["Ga", 0.3333, 0.5, 0.169], ["Ga", 0.5, 0.8333, 0.169], ["Ga", 0.5, 0.3333, 0.169], ["Ga", 0.6667, 0.6667, 0.169], ["Ga", 0.8333, 1.0, 0.169], ["Ga", 0.6667, 0.1667, 0.169], ["Ga", 0.8333, 0.5, 0.169], ["Ga", 0.0, 0.8333, 0.169], ["Ga", 1.0, 0.3333, 0.169], ["N", 0.0, 0.5, 0.1829], ["N", 0.1667, 0.8333, 0.1829], ["N", 0.0, 0.0, 0.1829], ["N", 0.1667, 0.3333, 0.1829], ["N", 0.3333, 0.6667, 0.1829], ["N", 0.3333, 0.1667, 0.1829], ["N", 0.5, 0.5, 0.1829], ["N", 0.6667, 0.8333, 0.1829], ["N", 0.5, 0.0, 0.1829], ["N", 0.6667, 0.3333, 0.1829], ["N", 0.8333, 0.6667, 0.1829], ["N", 0.8333, 0.1667, 0.1829], ["Ga", 0.0, 0.5, 0.2253], ["Ga", 0.1667, 0.8333, 0.2253], ["Ga", 0.0, 0.0, 0.2253], ["Ga", 0.1667, 0.3333, 0.2253], ["Ga", 0.3333, 0.6667, 0.2253], ["Ga", 0.3333, 0.1667, 0.2253], ["Ga", 0.5, 0.5, 0.2253], ["Ga", 0.6667, 0.8333, 0.2253], ["Ga", 0.5, 0.0, 0.2253], ["Ga", 0.6667, 0.3333, 0.2253], ["Ga", 0.8333, 0.6667, 0.2253], ["Ga", 0.8333, 0.1667, 0.2253], ["N", 0.1667, 0.6667, 0.2392], ["N", 0.3333, 1.0, 0.2392], ["N", 0.1667, 0.1667, 0.2392], ["N", 0.3333, 0.5, 0.2392], ["N", 0.5, 0.8333, 0.2392], ["N", 0.5, 0.3333, 0.2392], ["N", 0.6667, 0.6667, 0.2392], ["N", 0.8333, 1.0, 0.2392], ["N", 0.6667, 0.1667, 0.2392], ["N", 0.8333, 0.5, 0.2392], ["N", 0.0, 0.8333, 0.2392], ["N", 1.0, 0.3333, 0.2392], ["H", 0.3333, 1.0, 0.2613], ["H", 0.1667, 0.1667, 0.2613], ["H", 0.3333, 0.5, 0.2613], ["H", 0.5, 0.8333, 0.2613], ["H", 0.6667, 0.6667, 0.2613], ["H", 0.6667, 0.1667, 0.2613], ["H", 0.8333, 0.5, 0.2613], ["H", 0.0, 0.8333, 0.2613], ["H", 1.0, 0.3333, 0.2613], ["Sm", 0.5199, 0.1737, 0.9352], ["Al", 0.0124, 0.342, 0.6642], ["O", 0.7978, 0.8192, 0.8053], ["Sm", 0.543, 0.6679, 0.6733], ["O", 0.6789, 0.6672, 0.7079], ["O", 0.6724, 0.1376, 0.6921], ["Al", 0.3463, 0.7305, 0.7201], ["Al", 0.7455, 0.5582, 0.7187], ["O", 0.2502, 0.0001, 0.8621], ["O", 0.6935, 0.8436, 0.9616], ["O", 0.2523, 0.7458, 0.8569], ["O", 0.7051, 0.3128, 0.7708], ["O", 0.9255, 0.0061, 0.7458], ["Sm", 0.3488, 0.1613, 0.7332], ["Al", 0.0873, 0.9892, 0.8703], ["O", 0.358, 0.8852, 0.9107], ["Al", 0.7223, 0.3106, 0.6817], ["Al", 0.0225, 0.2175, 0.8734], ["O", 0.9902, 0.2779, 0.909], ["O", 0.5013, 0.5604, 0.959], ["O", 0.9294, 0.7697, 0.7601], ["Al", 0.3335, 0.9087, 0.8747], ["Al", 0.8693, 0.3169, 0.7673], ["O", 0.4567, 0.0602, 0.7618], ["O", 0.4896, 0.9934, 0.9617], ["O", 0.1206, 0.1469, 0.6959], ["O", 0.6503, 0.3981, 0.7006], ["O", 0.8326, 0.1538, 0.8663], ["O", 0.8447, 0.1617, 0.9602], ["O", 0.4085, 0.2681, 0.8369], ["O", 0.1801, 0.6567, 0.7011], ["O", 0.2099, 0.5265, 0.9153], ["O", 0.517, 0.4878, 0.6494], ["O", 0.0473, 0.992, 0.6461], ["Al", 0.4281, 0.1759, 0.8671], ["O", 0.2385, 0.8631, 0.801], ["Al", 0.7606, 0.9984, 0.7368], ["O", 0.9672, 0.6546, 0.8235], ["O", 0.4887, 0.7419, 0.8159], ["O", 0.6474, 0.0845, 0.8129], ["Al", 0.3691, 0.6685, 0.7882], ["O", 0.7607, 0.1295, 0.7581], ["Al", 0.4907, 0.0332, 0.684], ["O", 0.0691, 0.506, 0.6447], ["Al", 0.8377, 0.8496, 0.768], ["O", 0.592, 0.362, 0.8746], ["O", 0.9003, 0.3898, 0.6854], ["Sm", 0.1741, 0.0363, 0.9336], ["Al", 0.2198, 0.3302, 0.7095], ["O", 0.3384, 0.6964, 0.9619], ["O", 0.0043, 0.4262, 0.7467], ["O", 0.6578, 0.5441, 0.7535], ["O", 0.5414, 0.0067, 0.6489], ["O", 0.9808, 0.471, 0.958], ["Al", 0.8137, 0.9097, 0.8851], ["O", 0.685, 0.449, 0.8148], ["O", 0.431, 0.6336, 0.7158], ["Al", 0.7186, 0.0344, 0.6671], ["Al", 0.6617, 0.0498, 0.8485], ["Al", 0.2729, 0.3125, 0.839], ["O", 0.4737, 0.6608, 0.9128], ["O", 0.4069, 0.4769, 0.8535], ["Al", 0.8515, 0.4612, 0.8236], ["O", 0.1971, 0.3958, 0.9601], ["O", 0.6715, 0.8245, 0.753], ["Al", 0.0706, 0.4013, 0.9364], ["Al", 0.0201, 0.4961, 0.7127], ["O", 0.679, 0.639, 0.8438], ["Al", 0.0291, 0.7849, 0.7305], ["Al", 0.1934, 0.6661, 0.6622], ["Al", 0.8588, 0.7327, 0.8303], ["O", 0.6766, 0.3598, 0.9616], ["O", 0.8064, 0.0041, 0.6992], ["Al", 0.5653, 0.642, 0.7402], ["O", 0.8426, 0.5438, 0.9113], ["Al", 0.0051, 0.8253, 0.6619], ["O", 0.9974, 0.8661, 0.6992], ["Al", 0.7577, 0.4016, 0.8864], ["Al", 0.809, 0.1699, 0.9047], ["Al", 0.8356, 0.4896, 0.9478], ["Al", 0.3458, 0.5605, 0.9415], ["Al", 0.62, 0.4087, 0.7786], ["O", 0.3503, 0.6805, 0.6494], ["O", 0.38, 0.3522, 0.6979], ["O", 0.424, 0.5601, 0.7699], ["O", 0.1302, 0.2891, 0.6459], ["Al", 0.9014, 0.7241, 0.9195], ["O", 0.5102, 0.0557, 0.8652], ["O", 0.2046, 0.913, 0.7388], ["O", 0.3678, 0.1618, 0.9042], ["O", 0.3504, 0.1704, 0.962], ["Al", 0.1614, 0.7234, 0.8233], ["O", 0.2227, 0.2799, 0.7451], ["Al", 0.4859, 0.3256, 0.6713], ["O", 0.2027, 0.594, 0.808], ["O", 0.1292, 0.1607, 0.8531], ["Al", 0.3049, 0.8969, 0.767], ["O", 0.6815, 0.8933, 0.8573], ["O", 0.9884, 0.008, 0.9596], ["O", 0.9291, 0.6058, 0.7184], ["O", 0.1472, 0.7956, 0.6501], ["O", 0.722, 0.2609, 0.9103], ["O", 0.0566, 0.8564, 0.9056], ["O", 0.127, 0.3872, 0.8539], ["O", 0.3347, 0.2055, 0.6462], ["Al", 0.6457, 0.772, 0.8286], ["Sm", 0.3226, 0.599, 0.8744], ["Al", 0.1694, 0.1624, 0.6589], ["O", 0.7664, 0.7622, 0.9113], ["Al", 0.8327, 0.0062, 0.948], ["O", 0.1947, 0.8612, 0.9601], ["O", 0.1185, 0.3973, 0.6966], ["O", 0.8569, 0.1829, 0.6482], ["O", 0.8503, 0.6934, 0.6489], ["O", 0.683, 0.8693, 0.6498], ["Al", 0.6162, 0.1243, 0.779], ["Al", 0.5579, 0.4499, 0.8457], ["Al", 0.6184, 0.7079, 0.9349], ["O", 0.2166, 0.3487, 0.8044], ["O", 0.4391, 0.3084, 0.7739], ["O", 0.9208, 0.8608, 0.8574], ["O", 0.8652, 0.6613, 0.9582], ["O", 0.756, 0.9947, 0.9134], ["O", 0.8638, 0.4238, 0.8584], ["O", 0.4272, 0.1441, 0.6917], ["Al", 0.1044, 0.415, 0.8167], ["O", 0.6312, 0.3107, 0.6495], ["O", 0.9956, 0.0514, 0.8948], ["Al", 0.3245, 0.3759, 0.7737], ["Al", 0.3377, 0.845, 0.9467], ["Al", 0.9643, 0.0032, 0.7083], ["O", 0.34, 0.7574, 0.7584], ["O", 0.4483, 0.8843, 0.7028], ["O", 0.9333, 0.3737, 0.8041]]}, "structure_after_r2scan": {"lattice_angstrom": [[9.567, 5.524, 0.0], [-9.567, 5.524, 0.0], [0.0, 0.0, 46.107]], "sites_fractional": [["Ga", 0.0037, 0.4999, 0.6066], ["Ga", 0.1663, 0.83, 0.6085], ["Ga", 0.0067, 0.9991, 0.6077], ["Ga", 0.1649, 0.3293, 0.6077], ["Ga", 0.3362, 0.6662, 0.6086], ["Ga", 0.3359, 0.1682, 0.6062], ["Ga", 0.5019, 0.4956, 0.609], ["Ga", 0.6713, 0.8376, 0.6088], ["Ga", 0.5025, 0.9967, 0.6099], ["Ga", 0.6625, 0.3278, 0.6096], ["Ga", 0.8322, 0.6659, 0.61], ["Ga", 0.8367, 0.1665, 0.6074], ["N", 0.1705, 0.6679, 0.594], ["N", 0.335, 0.9974, 0.596], ["N", 0.1679, 0.1657, 0.593], ["N", 0.3339, 0.4974, 0.5956], ["N", 0.502, 0.8321, 0.5944], ["N", 0.5034, 0.3336, 0.5933], ["N", 0.6664, 0.6672, 0.5954], ["N", 0.8398, 0.0008, 0.5947], ["N", 0.6676, 0.1643, 0.595], ["N", 0.8323, 0.497, 0.5962], ["N", 0.0019, 0.8305, 0.5941], ["N", 0.0004, 0.3322, 0.5934], ["Ga", 0.1677, 0.6674, 0.552], ["Ga", 0.3337, 0.9992, 0.5528], ["Ga", 0.1664, 0.1665, 0.5515], ["Ga", 0.3337, 0.4998, 0.5528], ["Ga", 0.5003, 0.8333, 0.5525], ["Ga", 0.501, 0.3341, 0.5518], ["Ga", 0.6667, 0.6669, 0.5529], ["Ga", 0.8342, 0.9999, 0.5523], ["Ga", 0.6664, 0.1665, 0.5526], ["Ga", 0.8325, 0.4996, 0.5531], ["Ga", 0.0001, 0.8327, 0.5522], ["Ga", 0.0, 0.3329, 0.5516], ["N", 0.0, 0.5, 0.5383], ["N", 0.1667, 0.8333, 0.5383], ["N", 0.0, 0.0, 0.5383], ["N", 0.1667, 0.3333, 0.5383], ["N", 0.3333, 0.6667, 0.5383], ["N", 0.3333, 0.1667, 0.5383], ["N", 0.5, 0.5, 0.5383], ["N", 0.6667, 0.8333, 0.5383], ["N", 0.5, 0.0, 0.5383], ["N", 0.6667, 0.3333, 0.5383], ["N", 0.8333, 0.6667, 0.5383], ["N", 0.8333, 0.1667, 0.5383], ["Ga", 0.0, 0.5, 0.4959], ["Ga", 0.1667, 0.8333, 0.4959], ["Ga", 0.0, 0.0, 0.4959], ["Ga", 0.1667, 0.3333, 0.4959], ["Ga", 0.3333, 0.6667, 0.4959], ["Ga", 0.3333, 0.1667, 0.4959], ["Ga", 0.5, 0.5, 0.4959], ["Ga", 0.6667, 0.8333, 0.4959], ["Ga", 0.5, 0.0, 0.4959], ["Ga", 0.6667, 0.3333, 0.4959], ["Ga", 0.8333, 0.6667, 0.4959], ["Ga", 0.8333, 0.1667, 0.4959], ["N", 0.1667, 0.6667, 0.482], ["N", 0.3333, 1.0, 0.482], ["N", 0.1667, 0.1667, 0.482], ["N", 0.3333, 0.5, 0.482], ["N", 0.5, 0.8333, 0.482], ["N", 0.5, 0.3333, 0.482], ["N", 0.6667, 0.6667, 0.482], ["N", 0.8333, 1.0, 0.482], ["N", 0.6667, 0.1667, 0.482], ["N", 0.8333, 0.5, 0.482], ["N", 0.0, 0.8333, 0.482], ["N", 1.0, 0.3333, 0.482], ["Ga", 0.1667, 0.6667, 0.4395], ["Ga", 0.3333, 1.0, 0.4395], ["Ga", 0.1667, 0.1667, 0.4395], ["Ga", 0.3333, 0.5, 0.4395], ["Ga", 0.5, 0.8333, 0.4395], ["Ga", 0.5, 0.3333, 0.4395], ["Ga", 0.6667, 0.6667, 0.4395], ["Ga", 0.8333, 1.0, 0.4395], ["Ga", 0.6667, 0.1667, 0.4395], ["Ga", 0.8333, 0.5, 0.4395], ["Ga", 0.0, 0.8333, 0.4395], ["Ga", 1.0, 0.3333, 0.4395], ["N", 0.0, 0.5, 0.4257], ["N", 0.1667, 0.8333, 0.4257], ["N", 0.0, 0.0, 0.4257], ["N", 0.1667, 0.3333, 0.4257], ["N", 0.3333, 0.6667, 0.4257], ["N", 0.3333, 0.1667, 0.4257], ["N", 0.5, 0.5, 0.4257], ["N", 0.6667, 0.8333, 0.4257], ["N", 0.5, 0.0, 0.4257], ["N", 0.6667, 0.3333, 0.4257], ["N", 0.8333, 0.6667, 0.4257], ["N", 0.8333, 0.1667, 0.4257], ["Ga", 0.0, 0.5, 0.3832], ["Ga", 0.1667, 0.8333, 0.3832], ["Ga", 0.0, 0.0, 0.3832], ["Ga", 0.1667, 0.3333, 0.3832], ["Ga", 0.3333, 0.6667, 0.3832], ["Ga", 0.3333, 0.1667, 0.3832], ["Ga", 0.5, 0.5, 0.3832], ["Ga", 0.6667, 0.8333, 0.3832], ["Ga", 0.5, 0.0, 0.3832], ["Ga", 0.6667, 0.3333, 0.3832], ["Ga", 0.8333, 0.6667, 0.3832], ["Ga", 0.8333, 0.1667, 0.3832], ["N", 0.1667, 0.6667, 0.3693], ["N", 0.3333, 1.0, 0.3693], ["N", 0.1667, 0.1667, 0.3693], ["N", 0.3333, 0.5, 0.3693], ["N", 0.5, 0.8333, 0.3693], ["N", 0.5, 0.3333, 0.3693], ["N", 0.6667, 0.6667, 0.3693], ["N", 0.8333, 1.0, 0.3693], ["N", 0.6667, 0.1667, 0.3693], ["N", 0.8333, 0.5, 0.3693], ["N", 0.0, 0.8333, 0.3693], ["N", 1.0, 0.3333, 0.3693], ["H", 0.3333, 1.0, 0.3472], ["H", 0.1667, 0.1667, 0.3472], ["H", 0.3333, 0.5, 0.3472], ["H", 0.5, 0.8333, 0.3472], ["H", 0.6667, 0.6667, 0.3472], ["H", 0.6667, 0.1667, 0.3472], ["H", 0.8333, 0.5, 0.3472], ["H", 0.0, 0.8333, 0.3472], ["H", 1.0, 0.3333, 0.3472], ["Ga", 0.9991, 0.4972, 0.9995], ["Ga", 0.1664, 0.8377, 0.0003], ["Ga", 0.9948, 0.0024, 0.0003], ["Ga", 0.168, 0.3376, 0.9996], ["Ga", 0.3313, 0.6694, 0.002], ["Ga", 0.3332, 0.1674, 0.001], ["Ga", 0.4984, 0.5055, 0.9981], ["Ga", 0.6637, 0.8315, 0.0019], ["Ga", 0.4974, 0.9995, 0.0013], ["Ga", 0.6622, 0.3358, 0.0013], ["Ga", 0.8373, 0.6705, 0.9984], ["Ga", 0.831, 0.1688, 0.9998], ["N", 0.1615, 0.6662, 0.0137], ["N", 0.3324, 0.001, 0.0155], ["N", 0.164, 0.1689, 0.0132], ["N", 0.3336, 0.5031, 0.0142], ["N", 0.4993, 0.8335, 0.015], ["N", 0.4976, 0.3398, 0.0138], ["N", 0.6691, 0.6658, 0.0131], ["N", 0.8291, 0.0008, 0.0147], ["N", 0.6645, 0.169, 0.0138], ["N", 0.835, 0.5027, 0.0132], ["N", 0.9989, 0.8367, 0.0133], ["N", 0.9996, 0.3336, 0.0138], ["Ga", 0.1654, 0.6664, 0.0562], ["Ga", 0.3332, 0.0001, 0.0569], ["Ga", 0.1662, 0.1671, 0.0559], ["Ga", 0.3337, 0.5, 0.0563], ["Ga", 0.5001, 0.8336, 0.0569], ["Ga", 0.4995, 0.3347, 0.0561], ["Ga", 0.667, 0.6657, 0.0558], ["Ga", 0.833, 0.0004, 0.0565], ["Ga", 0.6665, 0.1668, 0.0562], ["Ga", 0.8341, 0.5009, 0.0559], ["Ga", 0.9997, 0.8336, 0.0559], ["Ga", 0.0002, 0.3334, 0.0561], ["N", 0.0, 0.5, 0.0702], ["N", 0.1667, 0.8333, 0.0702], ["N", 0.0, 0.0, 0.0702], ["N", 0.1667, 0.3333, 0.0702], ["N", 0.3333, 0.6667, 0.0702], ["N", 0.3333, 0.1667, 0.0702], ["N", 0.5, 0.5, 0.0702], ["N", 0.6667, 0.8333, 0.0702], ["N", 0.5, 0.0, 0.0702], ["N", 0.6667, 0.3333, 0.0702], ["N", 0.8333, 0.6667, 0.0702], ["N", 0.8333, 0.1667, 0.0702], ["Ga", 0.0, 0.5, 0.1127], ["Ga", 0.1667, 0.8333, 0.1127], ["Ga", 0.0, 0.0, 0.1127], ["Ga", 0.1667, 0.3333, 0.1127], ["Ga", 0.3333, 0.6667, 0.1127], ["Ga", 0.3333, 0.1667, 0.1127], ["Ga", 0.5, 0.5, 0.1127], ["Ga", 0.6667, 0.8333, 0.1127], ["Ga", 0.5, 0.0, 0.1127], ["Ga", 0.6667, 0.3333, 0.1127], ["Ga", 0.8333, 0.6667, 0.1127], ["Ga", 0.8333, 0.1667, 0.1127], ["N", 0.1667, 0.6667, 0.1265], ["N", 0.3333, 1.0, 0.1265], ["N", 0.1667, 0.1667, 0.1265], ["N", 0.3333, 0.5, 0.1265], ["N", 0.5, 0.8333, 0.1265], ["N", 0.5, 0.3333, 0.1265], ["N", 0.6667, 0.6667, 0.1265], ["N", 0.8333, 1.0, 0.1265], ["N", 0.6667, 0.1667, 0.1265], ["N", 0.8333, 0.5, 0.1265], ["N", 0.0, 0.8333, 0.1265], ["N", 1.0, 0.3333, 0.1265], ["Ga", 0.1667, 0.6667, 0.169], ["Ga", 0.3333, 1.0, 0.169], ["Ga", 0.1667, 0.1667, 0.169], ["Ga", 0.3333, 0.5, 0.169], ["Ga", 0.5, 0.8333, 0.169], ["Ga", 0.5, 0.3333, 0.169], ["Ga", 0.6667, 0.6667, 0.169], ["Ga", 0.8333, 1.0, 0.169], ["Ga", 0.6667, 0.1667, 0.169], ["Ga", 0.8333, 0.5, 0.169], ["Ga", 0.0, 0.8333, 0.169], ["Ga", 1.0, 0.3333, 0.169], ["N", 0.0, 0.5, 0.1829], ["N", 0.1667, 0.8333, 0.1829], ["N", 0.0, 0.0, 0.1829], ["N", 0.1667, 0.3333, 0.1829], ["N", 0.3333, 0.6667, 0.1829], ["N", 0.3333, 0.1667, 0.1829], ["N", 0.5, 0.5, 0.1829], ["N", 0.6667, 0.8333, 0.1829], ["N", 0.5, 0.0, 0.1829], ["N", 0.6667, 0.3333, 0.1829], ["N", 0.8333, 0.6667, 0.1829], ["N", 0.8333, 0.1667, 0.1829], ["Ga", 0.0, 0.5, 0.2253], ["Ga", 0.1667, 0.8333, 0.2253], ["Ga", 0.0, 0.0, 0.2253], ["Ga", 0.1667, 0.3333, 0.2253], ["Ga", 0.3333, 0.6667, 0.2253], ["Ga", 0.3333, 0.1667, 0.2253], ["Ga", 0.5, 0.5, 0.2253], ["Ga", 0.6667, 0.8333, 0.2253], ["Ga", 0.5, 0.0, 0.2253], ["Ga", 0.6667, 0.3333, 0.2253], ["Ga", 0.8333, 0.6667, 0.2253], ["Ga", 0.8333, 0.1667, 0.2253], ["N", 0.1667, 0.6667, 0.2392], ["N", 0.3333, 1.0, 0.2392], ["N", 0.1667, 0.1667, 0.2392], ["N", 0.3333, 0.5, 0.2392], ["N", 0.5, 0.8333, 0.2392], ["N", 0.5, 0.3333, 0.2392], ["N", 0.6667, 0.6667, 0.2392], ["N", 0.8333, 1.0, 0.2392], ["N", 0.6667, 0.1667, 0.2392], ["N", 0.8333, 0.5, 0.2392], ["N", 0.0, 0.8333, 0.2392], ["N", 1.0, 0.3333, 0.2392], ["H", 0.3333, 1.0, 0.2613], ["H", 0.1667, 0.1667, 0.2613], ["H", 0.3333, 0.5, 0.2613], ["H", 0.5, 0.8333, 0.2613], ["H", 0.6667, 0.6667, 0.2613], ["H", 0.6667, 0.1667, 0.2613], ["H", 0.8333, 0.5, 0.2613], ["H", 0.0, 0.8333, 0.2613], ["H", 1.0, 0.3333, 0.2613], ["Sm", 0.5043, 0.1598, 0.9333], ["Al", 0.9953, 0.3326, 0.664], ["O", 0.767, 0.7997, 0.8054], ["Sm", 0.5273, 0.6728, 0.6738], ["O", 0.6514, 0.648, 0.7092], ["O", 0.6489, 0.1232, 0.6923], ["Al", 0.3217, 0.705, 0.7209], ["Al", 0.7141, 0.5358, 0.719], ["O", 0.2284, 0.9847, 0.8621], ["O", 0.6788, 0.835, 0.9616], ["O", 0.2221, 0.7295, 0.8578], ["O", 0.6731, 0.2863, 0.7709], ["O", 0.8924, 0.9833, 0.7458], ["Sm", 0.3111, 0.1269, 0.7333], ["Al", 0.063, 0.9681, 0.87], ["O", 0.3377, 0.8821, 0.9116], ["Al", 0.697, 0.2946, 0.6815], ["Al", 0.0025, 0.1973, 0.8729], ["O", 0.9745, 0.26, 0.9086], ["O", 0.4874, 0.55, 0.9589], ["O", 0.8934, 0.7453, 0.7599], ["Al", 0.3088, 0.8927, 0.8751], ["Al", 0.8387, 0.2942, 0.7668], ["O", 0.4274, 0.0298, 0.7621], ["O", 0.4763, 0.9791, 0.9619], ["O", 0.0835, 0.1335, 0.6969], ["O", 0.6132, 0.3768, 0.6994], ["O", 0.8115, 0.1343, 0.8655], ["O", 0.8385, 0.1562, 0.9604], ["O", 0.3868, 0.247, 0.8361], ["O", 0.1581, 0.6441, 0.7014], ["O", 0.1904, 0.5092, 0.9156], ["O", 0.5099, 0.4898, 0.649], ["O", 0.0544, 0.9973, 0.6471], ["Al", 0.405, 0.1583, 0.8665], ["O", 0.2115, 0.8408, 0.802], ["Al", 0.7264, 0.9733, 0.7367], ["O", 0.9395, 0.6361, 0.8231], ["O", 0.4563, 0.718, 0.8185], ["O", 0.6201, 0.0584, 0.813], ["Al", 0.3418, 0.6462, 0.7898], ["O", 0.7314, 0.1067, 0.7579], ["Al", 0.4679, 0.0051, 0.6848], ["O", 0.0528, 0.4981, 0.645], ["Al", 0.806, 0.8289, 0.7682], ["O", 0.5738, 0.3444, 0.8739], ["O", 0.8753, 0.3776, 0.6844], ["Sm", 0.157, 0.0231, 0.9331], ["Al", 0.1921, 0.3181, 0.7095], ["O", 0.3239, 0.684, 0.9618], ["O", 0.9705, 0.4086, 0.7461], ["O", 0.623, 0.514, 0.7534], ["O", 0.5263, 0.9927, 0.6491], ["O", 0.9676, 0.4601, 0.9578], ["Al", 0.791, 0.8944, 0.885], ["O", 0.6595, 0.4283, 0.8146], ["O", 0.3939, 0.5954, 0.7172], ["Al", 0.7031, 0.0268, 0.6667], ["Al", 0.6371, 0.0296, 0.8488], ["Al", 0.2493, 0.2889, 0.8381], ["O", 0.4555, 0.6495, 0.913], ["O", 0.3833, 0.4535, 0.852], ["Al", 0.8269, 0.443, 0.8228], ["O", 0.1826, 0.3818, 0.9602], ["O", 0.6381, 0.8009, 0.7535], ["Al", 0.052, 0.382, 0.9366], ["Al", 0.9931, 0.4805, 0.7122], ["O", 0.6538, 0.619, 0.8439], ["Al", 0.9961, 0.7619, 0.7309], ["Al", 0.1765, 0.657, 0.6625], ["Al", 0.832, 0.7147, 0.83], ["O", 0.6652, 0.3509, 0.9615], ["O", 0.7731, 0.9795, 0.6992], ["Al", 0.535, 0.617, 0.7413], ["O", 0.8224, 0.5307, 0.9106], ["Al", 0.0025, 0.8279, 0.6622], ["O", 0.9787, 0.8547, 0.6998], ["Al", 0.7418, 0.39, 0.8855], ["Al", 0.7935, 0.1573, 0.9036], ["Al", 0.8228, 0.4786, 0.9471], ["Al", 0.328, 0.5464, 0.9412], ["Al", 0.5886, 0.3819, 0.779], ["O", 0.3331, 0.6738, 0.649], ["O", 0.328, 0.313, 0.6903], ["O", 0.4007, 0.5403, 0.7721], ["O", 0.1211, 0.2845, 0.6466], ["Al", 0.8804, 0.7094, 0.9187], ["O", 0.4879, 0.0388, 0.8657], ["O", 0.1717, 0.8793, 0.7402], ["O", 0.3465, 0.156, 0.903], ["O", 0.3393, 0.1623, 0.9622], ["Al", 0.1319, 0.7021, 0.8242], ["O", 0.2067, 0.2727, 0.7442], ["Al", 0.4746, 0.3281, 0.6682], ["O", 0.1745, 0.5717, 0.8094], ["O", 0.1067, 0.1392, 0.8527], ["Al", 0.2754, 0.8686, 0.768], ["O", 0.6545, 0.8729, 0.8582], ["O", 0.9707, 0.9965, 0.9601], ["O", 0.8972, 0.5852, 0.7178], ["O", 0.1404, 0.7918, 0.6503], ["O", 0.7154, 0.2551, 0.9098], ["O", 0.0349, 0.8373, 0.904], ["O", 0.1011, 0.3648, 0.8538], ["O", 0.3325, 0.2021, 0.6445], ["Al", 0.6175, 0.7509, 0.8294], ["Sm", 0.3024, 0.5829, 0.873], ["Al", 0.179, 0.1726, 0.6629], ["O", 0.7461, 0.7489, 0.9113], ["Al", 0.8176, 0.9973, 0.9479], ["O", 0.1813, 0.8487, 0.9607], ["O", 0.0924, 0.3869, 0.6971], ["O", 0.8432, 0.1753, 0.6482], ["O", 0.8487, 0.6969, 0.6485], ["O", 0.6781, 0.8691, 0.6483], ["Al", 0.5872, 0.0984, 0.7793], ["Al", 0.535, 0.4293, 0.8451], ["Al", 0.5998, 0.698, 0.9352], ["O", 0.1862, 0.3242, 0.8042], ["O", 0.4083, 0.2823, 0.7752], ["O", 0.8954, 0.8435, 0.8569], ["O", 0.8533, 0.651, 0.9577], ["O", 0.7363, 0.9833, 0.9137], ["O", 0.8475, 0.4102, 0.8576], ["O", 0.384, 0.0962, 0.6922], ["Al", 0.0749, 0.3908, 0.8169], ["O", 0.6168, 0.3032, 0.6487], ["O", 0.9725, 0.0323, 0.8946], ["Al", 0.2999, 0.356, 0.7744], ["Al", 0.3233, 0.8329, 0.947], ["Al", 0.9342, 0.9849, 0.7083], ["O", 0.3134, 0.7317, 0.7592], ["O", 0.4413, 0.8531, 0.7022], ["O", 0.9056, 0.352, 0.8035]]}, "definitions": "The barrier for holes is the channel's valence edge less the insulator's, and that for electrons is the insulator's conduction edge less the channel's. By our own rule, the glass's valence edge passes over one filled level for every 20 anions, which in oxides usually puts it 0.2 to 0.7 eV under the highest, and with nitrogen can put it further. Its conduction edge passes over up to as many empty levels that are spread over fewer than ten atoms.", "run_times": ["r²SCAN and HSE06 on the channel's crystal in our DFT code (4 atoms): 11 s on 16 vCPUs (Intel Xeon).", "melt, quench and vibrations of the glass with PET-MAD, 6 runs (120 atoms): 2,503 to 2,687 s each on 4 vCPUs (AMD EPYC).", "r²SCAN relaxation of the glass in our DFT code, 6 runs (120 atoms): 153 to 387 s each on 16 vCPUs (AMD EPYC, Intel Xeon).", "levels of the glass in our DFT code, once with HSE06 and twice with dielectric-dependent PBE0, 6 runs (120 atoms): 153 to 725 s each on 16 vCPUs (AMD EPYC, Intel Xeon).", "melt and quench of the insulator on the channel with PET-MAD, 10 runs (302 atoms): 1,101 to 1,780 s each on 16 vCPUs (AMD EPYC, Intel Xeon).", "r²SCAN relaxation of the stack in our DFT code, 10 runs (392 atoms): 353 to 1,156 s each on 16 vCPUs (AMD EPYC, Intel Xeon)."]}